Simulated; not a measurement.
{"material": "Pnma GeSe(100) on P6₃mc CdSe(11-20)", "family": "junctions of semiconductors and insulators", "design": {"substrate": "CdSe", "film": "GeSe", "fit": 1}, "method": "One abrupt interface between two stoichiometric slabs in vacuum, at 0 K, with the film strained to the substrate. Indices are on the axes of each space group's standard setting. Each crystal was relaxed beforehand in r²SCAN+rVV10 in VASP. The learned potential PET-MAD ranked its faces and endings, and with D3 chose the arrangement, and but for magnetic metals and some other magnets set the film's thinning and inner displacements and each slab's far face, which DFT holds as they are. r²SCAN+rVV10 in our DFT code (PAW, 480 eV, dipole correction) relaxed up to 6 Å on each side of the interface, and the same atoms of each slab alone, for up to three pairs of endings. The values are those of the pair with the highest work of separation less the cost of its two cuts, which is the potential's less what the bare slabs gain in DFT. Band edges are those of the unstrained bulk crystals in HSE06, plus any spin–orbit shift from r²SCAN in VASP, lined up by the atoms' potentials in each slab's middle, and followed to the interface along any field there.", "check_against_measurements": {"summary": "The valence offsets were compared with published measurements on 103 pairs, whatever face was measured, and the conduction offsets on 40, many of them derived from measured gaps. They were 0.91 and 0.93 eV off (root mean square). Half of the valence offsets were within 0.38 eV, but 19 missed by over 1 eV, and the worst by 3.9 eV. Sorted afterwards, those with a face that is said to be made neutral by a partly filled plane, or with a warning of a field, did no better than predicting no change, and those with a gap of over 6 eV were about 1.2 eV off. The work and the dipole are unchecked. About a fifth of the library was added after this comparison: most of its magnets, ordered alloys and semimetals, every crystal of over 24 atoms, and those with Pr, Nd or a noble gas.", "properties": {"valence offset": {"bar": "missed, with a mean error in a change of 0.92 eV, against a bar of 0.35 and 1.76 for predicting no change", "least_change_taken_as_resolved": "0.95 eV"}, "conduction offset": {"bar": "missed, with a mean error in a change of 0.70 eV, against a bar of 0.35 and 1.42 for predicting no change", "least_change_taken_as_resolved": "0.95 eV"}}}, "warnings": ["Nothing tests how far the two crystals would react in time, or whether this interface could be grown. Other faces, endings or oxygen contents can give very different values."], "caution": "Some of these results are doubtful; see the notes after them.", "substrate": {"formula": "CdSe", "space_group": "P6_3mc", "lattice_lengths_A": [4.328, 4.328, 7.049], "face": "(11-20)", "cells_in_the_ending": 1, "outer_planes_before_relaxing": "Cd₂Se₂, Cd₂Se₂ at 2.2 Å", "on_the_relaxed_bare_face": "each element's outermost atom lies at a depth of 0.0 Å for Se and 0.7 Å for Cd", "hse06_gap_eV": 1.46, "r2scan_rvv10_gap_without_spin_orbit_coupling_eV": 1.08, "spin_orbit_coupling_included": true, "bare_ionisation_energy_eV": 6.15, "bare_electron_affinity_eV": 4.69}, "film": {"formula": "GeSe", "space_group": "Pnma", "lattice_lengths_A": [10.904, 3.785, 4.571], "face": "(100)", "cells_in_the_ending": 1, "outer_planes_before_relaxing": "GeSe, GeSe at 2.6 Å", "on_the_relaxed_bare_face": "each element's outermost atom lies at a depth of 0.0 Å for Ge and 0.2 Å for Se", "note": "The lattice lengths are the unstrained crystal's, and the bare levels the strained film's.", "hse06_gap_eV": 1.33, "r2scan_rvv10_gap_without_spin_orbit_coupling_eV": 1.04, "spin_orbit_coupling_included": true, "bare_ionisation_energy_eV": 5.0, "bare_electron_affinity_eV": 3.67}, "fit": "6 cells of GeSe(100) on 2 of CdSe(11-20), with [010] along [1-100], in 105.7 Å² and 208 atoms; the film is strained by +2.8% and −1.0% in the plane and −0.5% along its normal", "values": {"valence_offset_eV": 1.04, "conduction_offset_eV": 0.92, "work_of_separation_J_per_m2": 0.25, "shortest_distance_across_A": 3.15, "interface_dipole_eV": -0.11, "alignment": "staggered (type II), with the lower conduction edge in CdSe and the higher valence edge in GeSe"}, "standard_errors": {}, "definitions": {"valence_offset_eV": "The film's valence edge less the substrate's.", "conduction_offset_eV": "The film's conduction edge less the substrate's.", "work_of_separation_J_per_m2": "The energy to part the interface into two relaxed slabs, with the film still strained.", "shortest_distance_across_A": "The shortest distance between an atom of the substrate and one of the film.", "interface_dipole_eV": "How far joining raises the film's levels against the substrate's, from where a common vacuum level puts them."}, "search": ["the learned potential PET-MAD, with D3's dispersion, relaxed 32 placings, and has a work of separation of 0.27 J/m² for this one", "CdSe ends, before relaxing and in one cell of its face, in Cd₂Se₂, Cd₂Se₂ at 2.2 Å", "GeSe ends, before relaxing and in one cell of its face, in GeSe, GeSe at 2.6 Å"], "other_endings": [], "bonding": "shortest distance across 3.15 Å (Ge–Se, the film's atom first); contacts within 1.17 times their covalent radii and 0.7 Å of both atoms' shortest: none", "structure": {"cell_A": [[0.0, 7.497, 0.0], [-14.097, 0.0, 0.0], [0.0, 0.0, 64.0]], "symbols": "Cd Cd Se Se Cd Cd Se Se Cd Cd Se Se Cd Cd Se Se Cd Cd Se Se Cd Cd Se Se Cd Cd Se Se Cd Cd Se Se Cd Cd Se Se Cd Cd Se Se Cd Cd Se Se Cd Cd Se Se Cd Cd Se Se Cd Cd Se Se Cd Cd Se Se Cd Cd Se Se Cd Cd Se Se Cd Cd Se Se Cd Cd Se Se Cd Cd Se Se Cd Cd Se Se Cd Cd Se Se Ge Se Se Ge Ge Se Se Ge Ge Se Se Ge Ge Se Se Ge Ge Se Se Ge Ge Se Se Ge Ge Se Se Ge Ge Se Se Ge Ge Se Se Ge Ge Se Se Ge Ge Se Se Ge Ge Se Se Ge Ge Se Se Ge Ge Se Se Ge Ge Se Se Ge Ge Se Se Ge Ge Se Se Ge Ge Se Se Ge Ge Se Se Ge Ge Se Se Ge Ge Se Se Ge Ge Se Se Ge Ge Se Se Ge Ge Se Se Ge Ge Se Se Ge Ge Se Se Ge Ge Se Se Ge Ge Se Se Ge Ge Se Se Ge Ge Se Se Ge", "substrate_atoms": 88, "positions_from_the_learned_potential_A": [[-0.38, 4.56, 7.95], [-3.91, 2.93, 7.95], [-2.79, 5.13, 7.26], [-6.31, 2.36, 7.26], [-0.02, 1.24, 9.5], [-3.55, 6.25, 9.5], [-2.7, 1.27, 9.59], [-6.23, 6.22, 9.59], [-0.03, 4.98, 11.77], [-3.56, 2.51, 11.77], [-2.69, 5.01, 11.71], [-6.21, 2.48, 11.71], [-0.0, 1.25, 13.89], [-3.53, 6.25, 13.89], [-2.65, 1.25, 13.89], [-6.18, 6.25, 13.89], [-0.0, 5.0, 16.06], [-3.53, 2.5, 16.06], [-2.65, 5.0, 16.06], [-6.18, 2.5, 16.06], [-0.0, 1.25, 18.22], [-3.53, 6.25, 18.22], [-2.65, 1.25, 18.22], [-6.18, 6.25, 18.22], [-0.0, 5.0, 20.39], [-3.53, 2.5, 20.39], [-2.65, 5.0, 20.39], [-6.18, 2.5, 20.39], [-0.0, 1.25, 22.55], [-3.53, 6.25, 22.55], [-2.65, 1.25, 22.55], [-6.18, 6.25, 22.55], [-0.0, 4.99, 24.69], [-3.54, 2.51, 24.67], [-2.66, 5.01, 24.72], [-6.2, 2.49, 24.73], [-0.02, 1.26, 26.9], [-3.51, 6.24, 26.92], [-2.68, 1.26, 26.85], [-6.19, 6.21, 26.87], [-0.29, 4.63, 28.69], [-3.8, 2.91, 28.54], [-2.76, 5.16, 29.17], [-6.24, 2.35, 29.14], [-7.43, 4.56, 7.95], [-10.96, 2.93, 7.95], [-9.83, 5.13, 7.26], [-13.36, 2.36, 7.26], [-7.07, 1.24, 9.5], [-10.6, 6.25, 9.5], [-9.75, 1.27, 9.59], [-13.27, 6.22, 9.59], [-7.08, 4.98, 11.77], [-10.6, 2.51, 11.77], [-9.74, 5.01, 11.71], [-13.26, 2.48, 11.71], [-7.05, 1.25, 13.89], [-10.57, 6.25, 13.89], [-9.7, 1.25, 13.89], [-13.23, 6.25, 13.89], [-7.05, 5.0, 16.06], [-10.57, 2.5, 16.06], [-9.7, 5.0, 16.06], [-13.23, 2.5, 16.06], [-7.05, 1.25, 18.22], [-10.57, 6.25, 18.22], [-9.7, 1.25, 18.22], [-13.23, 6.25, 18.22], [-7.05, 5.0, 20.39], [-10.57, 2.5, 20.39], [-9.7, 5.0, 20.39], [-13.23, 2.5, 20.39], [-7.05, 1.25, 22.55], [-10.57, 6.25, 22.55], [-9.7, 1.25, 22.55], [-13.23, 6.25, 22.55], [-7.06, 4.99, 24.68], [-10.58, 2.5, 24.68], [-9.72, 5.01, 24.73], [-13.23, 2.49, 24.72], [-7.04, 1.23, 26.91], [-10.62, 6.27, 26.89], [-9.72, 1.27, 26.87], [-13.28, 6.22, 26.9], [-7.36, 4.58, 28.55], [-10.91, 2.88, 28.56], [-9.8, 5.14, 29.12], [-13.34, 2.33, 29.15], [-7.42, 6.6, 56.74], [-9.14, 4.73, 56.5], [-6.8, 6.6, 54.28], [-5.09, 4.73, 54.04], [-8.64, 6.6, 51.27], [-6.93, 4.72, 50.98], [-4.58, 6.6, 48.78], [-6.29, 4.73, 48.49], [-7.44, 6.59, 45.84], [-9.14, 4.72, 45.55], [-6.79, 6.59, 43.35], [-5.09, 4.71, 43.07], [-8.64, 6.6, 40.42], [-6.93, 4.72, 40.13], [-4.58, 6.6, 37.93], [-6.29, 4.73, 37.64], [-7.45, 6.64, 34.85], [-9.17, 4.76, 34.76], [-6.83, 6.61, 32.35], [-5.12, 4.72, 32.18], [-12.12, 6.6, 56.74], [-13.84, 4.73, 56.5], [-11.5, 6.6, 54.28], [-9.79, 4.73, 54.04], [-13.34, 6.6, 51.27], [-11.63, 4.72, 50.98], [-9.28, 6.6, 48.78], [-10.99, 4.73, 48.49], [-12.13, 6.59, 45.84], [-13.84, 4.72, 45.55], [-11.49, 6.59, 43.35], [-9.79, 4.71, 43.07], [-13.34, 6.6, 40.42], [-11.63, 4.72, 40.13], [-9.28, 6.6, 37.93], [-10.99, 4.73, 37.64], [-12.13, 6.63, 34.79], [-13.85, 4.76, 34.51], [-11.48, 6.63, 32.33], [-9.71, 4.76, 32.23], [-2.72, 6.6, 56.74], [-4.44, 4.73, 56.5], [-2.1, 6.6, 54.28], [-0.39, 4.73, 54.04], [-3.94, 6.6, 51.27], [-2.24, 4.72, 50.98], [-13.98, 6.6, 48.78], [-1.59, 4.73, 48.49], [-2.74, 6.59, 45.84], [-4.44, 4.72, 45.55], [-2.09, 6.59, 43.35], [-0.39, 4.71, 43.07], [-3.94, 6.6, 40.42], [-2.24, 4.72, 40.13], [-13.98, 6.6, 37.93], [-1.59, 4.73, 37.64], [-2.75, 6.63, 34.89], [-4.47, 4.75, 34.63], [-2.17, 6.64, 32.42], [-0.49, 4.79, 32.07], [-7.42, 2.85, 56.74], [-9.14, 0.98, 56.5], [-6.8, 2.85, 54.28], [-5.09, 0.98, 54.04], [-8.64, 2.85, 51.27], [-6.93, 0.97, 50.98], [-4.58, 2.85, 48.78], [-6.29, 0.98, 48.49], [-7.44, 2.84, 45.84], [-9.14, 0.97, 45.55], [-6.79, 2.84, 43.35], [-5.09, 0.96, 43.07], [-8.64, 2.85, 40.42], [-6.93, 0.97, 40.13], [-4.58, 2.85, 37.93], [-6.29, 0.98, 37.64], [-7.47, 2.87, 34.96], [-9.19, 1.0, 34.6], [-6.87, 2.89, 32.5], [-5.14, 1.03, 32.15], [-12.12, 2.85, 56.74], [-13.84, 0.98, 56.5], [-11.5, 2.85, 54.28], [-9.79, 0.98, 54.04], [-13.34, 2.85, 51.27], [-11.63, 0.97, 50.98], [-9.28, 2.85, 48.78], [-10.99, 0.98, 48.49], [-12.13, 2.84, 45.84], [-13.84, 0.97, 45.55], [-11.49, 2.84, 43.35], [-9.79, 0.96, 43.07], [-13.34, 2.85, 40.42], [-11.63, 0.97, 40.13], [-9.28, 2.85, 37.93], [-10.99, 0.98, 37.64], [-12.13, 2.89, 34.81], [-13.85, 1.01, 34.63], [-11.47, 2.88, 32.35], [-9.76, 1.0, 32.12], [-2.72, 2.85, 56.74], [-4.44, 0.98, 56.5], [-2.1, 2.85, 54.28], [-0.39, 0.98, 54.04], [-3.94, 2.85, 51.27], [-2.24, 0.97, 50.98], [-13.98, 2.85, 48.78], [-1.59, 0.98, 48.49], [-2.74, 2.84, 45.84], [-4.44, 0.97, 45.55], [-2.09, 2.84, 43.35], [-0.39, 0.96, 43.07], [-3.94, 2.85, 40.42], [-2.24, 0.97, 40.13], [-13.98, 2.85, 37.93], [-1.59, 0.98, 37.64], [-2.74, 2.87, 34.8], [-4.46, 1.0, 34.62], [-2.11, 2.85, 32.3], [-0.37, 0.98, 32.15]], "relaxed_positions_A": [[-0.38, 4.56, 7.95], [-3.91, 2.93, 7.95], [-2.79, 5.13, 7.26], [-6.31, 2.36, 7.26], [-0.02, 1.24, 9.5], [-3.55, 6.25, 9.5], [-2.7, 1.27, 9.59], [-6.23, 6.22, 9.59], [-0.03, 4.98, 11.77], [-3.56, 2.51, 11.77], [-2.69, 5.01, 11.71], [-6.21, 2.48, 11.71], [-0.0, 1.25, 13.89], [-3.53, 6.25, 13.89], [-2.65, 1.25, 13.89], [-6.18, 6.25, 13.89], [-0.0, 5.0, 16.06], [-3.53, 2.5, 16.06], [-2.65, 5.0, 16.06], [-6.18, 2.5, 16.06], [-0.0, 1.25, 18.22], [-3.53, 6.25, 18.22], [-2.65, 1.25, 18.22], [-6.18, 6.25, 18.22], [-0.0, 5.0, 20.39], [-3.53, 2.5, 20.39], [-2.65, 5.0, 20.39], [-6.18, 2.5, 20.39], [-0.0, 1.25, 22.55], [-3.53, 6.25, 22.55], [-2.65, 1.25, 22.55], [-6.18, 6.25, 22.55], [-0.01, 4.99, 24.71], [-3.54, 2.51, 24.69], [-2.66, 5.01, 24.72], [-6.2, 2.49, 24.72], [-0.01, 1.25, 26.9], [-3.51, 6.24, 26.92], [-2.68, 1.26, 26.86], [-6.19, 6.21, 26.87], [-0.28, 4.63, 28.72], [-3.8, 2.9, 28.57], [-2.76, 5.17, 29.17], [-6.25, 2.34, 29.13], [-7.43, 4.56, 7.95], [-10.96, 2.93, 7.95], [-9.83, 5.13, 7.26], [-13.36, 2.36, 7.26], [-7.07, 1.24, 9.5], [-10.6, 6.25, 9.5], [-9.75, 1.27, 9.59], [-13.27, 6.22, 9.59], [-7.08, 4.98, 11.77], [-10.6, 2.51, 11.77], [-9.74, 5.01, 11.71], [-13.26, 2.48, 11.71], [-7.05, 1.25, 13.89], [-10.57, 6.25, 13.89], [-9.7, 1.25, 13.89], [-13.23, 6.25, 13.89], [-7.05, 5.0, 16.06], [-10.57, 2.5, 16.06], [-9.7, 5.0, 16.06], [-13.23, 2.5, 16.06], [-7.05, 1.25, 18.22], [-10.57, 6.25, 18.22], [-9.7, 1.25, 18.22], [-13.23, 6.25, 18.22], [-7.05, 5.0, 20.39], [-10.57, 2.5, 20.39], [-9.7, 5.0, 20.39], [-13.23, 2.5, 20.39], [-7.05, 1.25, 22.55], [-10.57, 6.25, 22.55], [-9.7, 1.25, 22.55], [-13.23, 6.25, 22.55], [-7.06, 4.99, 24.69], [-10.58, 2.51, 24.69], [-9.72, 5.01, 24.72], [-13.23, 2.49, 24.72], [-7.04, 1.23, 26.9], [-10.62, 6.27, 26.89], [-9.72, 1.27, 26.87], [-13.28, 6.21, 26.91], [-7.37, 4.59, 28.57], [-10.9, 2.89, 28.57], [-9.81, 5.15, 29.12], [-13.33, 2.31, 29.15], [-7.44, 6.65, 56.7], [-9.16, 4.78, 56.46], [-6.82, 6.65, 54.24], [-5.11, 4.78, 54.0], [-8.66, 6.65, 51.23], [-6.95, 4.77, 50.94], [-4.61, 6.65, 48.74], [-6.31, 4.78, 48.45], [-7.46, 6.64, 45.8], [-9.16, 4.77, 45.51], [-6.81, 6.64, 43.31], [-5.11, 4.76, 43.02], [-8.66, 6.65, 40.38], [-6.95, 4.77, 40.09], [-4.61, 6.65, 37.89], [-6.31, 4.78, 37.6], [-7.45, 6.63, 34.84], [-9.18, 4.77, 34.75], [-6.83, 6.61, 32.33], [-5.11, 4.72, 32.17], [-12.14, 6.65, 56.7], [-13.86, 4.78, 56.46], [-11.52, 6.65, 54.24], [-9.81, 4.78, 54.0], [-13.36, 6.65, 51.23], [-11.65, 4.77, 50.94], [-9.3, 6.65, 48.74], [-11.01, 4.78, 48.45], [-12.16, 6.64, 45.8], [-13.86, 4.77, 45.51], [-11.51, 6.64, 43.31], [-9.81, 4.76, 43.02], [-13.36, 6.65, 40.38], [-11.65, 4.77, 40.09], [-9.3, 6.65, 37.89], [-11.01, 4.78, 37.6], [-12.13, 6.62, 34.8], [-13.86, 4.76, 34.5], [-11.47, 6.63, 32.33], [-9.71, 4.75, 32.25], [-2.74, 6.65, 56.7], [-4.46, 4.78, 56.46], [-2.13, 6.65, 54.24], [-0.41, 4.78, 54.0], [-3.96, 6.65, 51.23], [-2.26, 4.77, 50.94], [-14.0, 6.65, 48.74], [-1.61, 4.78, 48.45], [-2.76, 6.64, 45.8], [-4.46, 4.77, 45.51], [-2.11, 6.64, 43.31], [-0.41, 4.76, 43.02], [-3.96, 6.65, 40.38], [-2.26, 4.77, 40.09], [-14.0, 6.65, 37.89], [-1.61, 4.78, 37.6], [-2.75, 6.62, 34.9], [-4.46, 4.74, 34.62], [-2.17, 6.65, 32.42], [-0.48, 4.8, 32.07], [-7.44, 2.9, 56.7], [-9.16, 1.03, 56.46], [-6.82, 2.9, 54.24], [-5.11, 1.03, 54.0], [-8.66, 2.9, 51.23], [-6.95, 1.02, 50.94], [-4.61, 2.9, 48.74], [-6.31, 1.03, 48.45], [-7.46, 2.89, 45.8], [-9.16, 1.02, 45.51], [-6.81, 2.89, 43.31], [-5.11, 1.01, 43.02], [-8.66, 2.9, 40.38], [-6.95, 1.02, 40.09], [-4.61, 2.9, 37.89], [-6.31, 1.03, 37.6], [-7.47, 2.87, 34.97], [-9.19, 1.0, 34.59], [-6.86, 2.89, 32.51], [-5.14, 1.03, 32.15], [-12.14, 2.9, 56.7], [-13.86, 1.03, 56.46], [-11.52, 2.9, 54.24], [-9.81, 1.03, 54.0], [-13.36, 2.9, 51.23], [-11.65, 1.02, 50.94], [-9.3, 2.9, 48.74], [-11.01, 1.03, 48.45], [-12.16, 2.89, 45.8], [-13.86, 1.02, 45.51], [-11.51, 2.89, 43.31], [-9.81, 1.01, 43.02], [-13.36, 2.9, 40.38], [-11.65, 1.02, 40.09], [-9.3, 2.9, 37.89], [-11.01, 1.03, 37.6], [-12.14, 2.89, 34.82], [-13.85, 1.01, 34.63], [-11.48, 2.89, 32.35], [-9.77, 1.01, 32.11], [-2.74, 2.9, 56.7], [-4.46, 1.03, 56.46], [-2.13, 2.9, 54.24], [-0.41, 1.03, 54.0], [-3.96, 2.9, 51.23], [-2.26, 1.02, 50.94], [-14.0, 2.9, 48.74], [-1.61, 1.03, 48.45], [-2.76, 2.89, 45.8], [-4.46, 1.02, 45.51], [-2.11, 2.89, 43.31], [-0.41, 1.01, 43.02], [-3.96, 2.9, 40.38], [-2.26, 1.02, 40.09], [-14.0, 2.9, 37.89], [-1.61, 1.03, 37.6], [-2.73, 2.87, 34.8], [-4.47, 1.0, 34.61], [-2.1, 2.86, 32.28], [-0.36, 0.96, 32.16]], "largest_force_eV_per_A": 0.024}, "notes_on_the_results": {"warnings": ["The calculated cell of GeSe differs in shape from its measured one by over 5%, so the fit and the strains may not be the real crystal's."]}, "run_times": ["structure search with the learned potential PET-MAD and D3 (208 atoms): 307 s on 16 vCPUs (AMD EPYC).", "r²SCAN+rVV10 potentials and edges of a bulk crystal in our DFT code, 2 runs (4 to 8 atoms): 6 to 7 s each on 16 vCPUs (AMD EPYC).", "HSE06 band edges of a bulk crystal in our DFT code, 2 runs (4 to 8 atoms): 10 to 26 s each on 16 vCPUs (AMD EPYC, Intel Xeon).", "r²SCAN+rVV10 relaxation of a slab in our DFT code, 3 runs (88 to 208 atoms): 84 to 812 s each on 16 vCPUs (AMD EPYC, Intel Xeon).", "r²SCAN+rVV10 single point of a slab in our DFT code (208 atoms): 548 s on 60 vCPUs (Intel Xeon).", "r²SCAN+rVV10 single point of a slab in our DFT code, 2 runs (88 to 120 atoms): 78 to 194 s each on 16 vCPUs (AMD EPYC, Intel Xeon)."]}